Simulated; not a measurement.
{"step": "CCHCHCHC* + O* → CCHCCHC* + OH*", "face": "Ni(111)", "about": "Part of a network of reactions for the thermal atomic layer deposition of Ni on itself. The slab was cut from the crystal at rev-vdW-DF2's lattice (a = 3.497 Å), and is 6.1 Å thick, with its lowest 50% of atoms held. It's a magnet in rev-vdW-DF2, with up to 0.7 μB on an atom, and the learned potentials that proposed its structures take no spin. In rev-vdW-DF2's tests of this slab with Cl, CO and an adatom, a finer k-mesh than the energies' moved an energy of adsorption by up to 0.01 eV (0.8%), a wider cell (where the site was the same) by 0.007 eV (0.4%), and more held layers by 0.01 eV (0.6%), where the percentages are of those energies' mean size. r²SCAN+rVV10 makes the clean slab a stronger magnet than rev-vdW-DF2 does (0.81 μB an atom against 0.65), and can stand apart on it: counted from CH₄ and H₂, it puts a C atom 0.48 eV higher, against at most 0.13 on the pure metals without spin.", "method": "Plane-wave PAW DFT in our DFT code. rev-vdW-DF2 made the structures and vibrations, from starts that learned potentials proposed, and r²SCAN+rVV10, optB88-vdW and RPBE are single points on those structures. optB88-vdW is close kin to rev-vdW-DF2, so their agreement shows little, and RPBE has no dispersion, so it binds large fragments too weakly. A star marks what is adsorbed. Each fragment is alone in its cell on a clean face, where a film that grows is crowded and rough. Energies are electronic, with no zero-point energy unless they say so. The slab is Ni64, with its lowest 32 atoms held, in a cell of 0.85 nm² by 22.5 Å, with a dipole correction. Its k-mesh is 2×2 shifted for structures and 3×3 shifted for energies, which are extrapolated from a Gaussian smearing of 0.2 eV. Each energy had a search for lower electronic states. rev-vdW-DF2's also tested for a magnet, and the other methods have spin only where it found one. Wavenumbers are with the slab held still, so by the reduced mass the stretch of a bond to one of its atoms is too low, by up to about half where that atom is much the lighter. Reactants and products are each at their lowest found, and apart, from runs that aren't among those timed here. Atoms count as bonded within 1.22 times the sum of their covalent radii plus 0.1 Å, and hollows of different stacking aren't told apart.", "search": "The learned potential PET-MAD began 18 scans and 40 guesses with the bonds half made, and refined the lowest, which it also tried at 24 other places. Another learned potential climbed from 32 copies of the lowest tops. DFT tried 2 of the lowest paths, and a lower one may exist. Moves between sites and conformers are taken to be faster than the step. One calculator jumped between all these structures, which is the likely cause of any warning on its trajectory's energy.", "known_errors": ["Against 15 barriers of small molecules on Ru, Rh, Ir and NiAl, derived from measurements (three are those of functionals that match molecular beams, one of them RPBE), the mean absolute error was 0.41 eV (46% of the mean size) in rev-vdW-DF2, 0.50 (55%) in r²SCAN+rVV10, 0.35 (39%) in optB88-vdW and 0.16 (18%) in RPBE. On average rev-vdW-DF2 put the 7 from the gas 0.56 eV (77%) too low, the 5 splittings on the surface 0.29 eV (31%) too low and the 3 recombinations 0.28 eV (22%) too high. In rev-vdW-DF2, 29 differences between them of over 0.2 eV (0.87 on average) were 58% off, and 86% had the right sign. So rev-vdW-DF2 missed our pass mark (0.2 eV and 25%, with differences under 50% off and 85% right in sign). RPBE met it. Trends between faces are barely tested. No measured case had a halogen, a precursor or a large ligand, or was on Mo or a silicide.", "A random 162 steps were searched again on PET-MAD alone, about three times as hard and from another seed. In rev-vdW-DF2 its top was over 0.1 eV lower (about 14% of a typical barrier) in 24, and that much higher in 11. Only 10 of the lower ones were converged saddles that lead to the products, and those were at most 0.5 eV lower.", "As a test of the program alone, VASP made r²SCAN+rVV10 single points on the same structures for 1099 steps of smaller fragments without spin. Its barriers differed from our DFT code's by a mean 0.004 eV (0.6% of their mean size), and by at most 0.03."], "outcome": "The top is a saddle that was converged on DFT's forces, with a negative curvature along its mode. DFT relaxations from its two sides gave the structures before and after it. Those could stop at 0.05 eV/Å, so either may be a shelf and no true minimum.", "top_above_the_reactants_eV": {"rev-vdW-DF2": 1.99, "r²SCAN+rVV10": 1.89, "optB88-vdW": 2.16, "RPBE": 2.38, "range": "0.49 eV, 23% of their mean size (0.27 eV without RPBE)"}, "reaction_energy_eV": {"rev-vdW-DF2": 0.9, "r²SCAN+rVV10": 0.61, "optB88-vdW": 1.03, "RPBE": 1.29, "range": "0.68 eV, 71% of their mean size (0.42 eV without RPBE)", "signs": "agree"}, "rates": {"about": "By transition-state theory, at kT/h over the highest in free energy of the top and the two sides, with no tunnelling, diffusion or count of equivalent paths. Where two fragments meet, a constant is per site, and is to be multiplied by both coverages. The adsorbate's atoms vibrate harmonically on a rigid slab, with imaginary modes and those under 50 cm⁻¹ raised to that, which understates the entropy of what is loosely bound.", "°C": [200, 300, 400], "forward": {"rev-vdW-DF2_zero_point_change_to_the_top_eV": -0.2, "rev-vdW-DF2_prefactor_over_the_top_at_300_°C_per_s": "4.7e+12", "log10_rate_constant_per_s": {"rev-vdW-DF2": [-6.5, -3.1, -0.7], "r²SCAN+rVV10": [-5.4, -2.2, 0.1], "optB88-vdW": [-8.4, -4.6, -2.0], "RPBE": [-10.6, -6.5, -3.6], "range": [5.2, 4.3, 3.7], "range_without_RPBE": [3.0, 2.4, 2.1]}}, "backward": {"rev-vdW-DF2_zero_point_change_to_the_top_eV": -0.13, "rev-vdW-DF2_prefactor_over_the_top_at_300_°C_per_s": "6.0e+12", "log10_rate_constant_per_s": {"rev-vdW-DF2": [2.5, 4.3, 5.6], "r²SCAN+rVV10": [0.5, 2.7, 4.2], "optB88-vdW": [2.0, 3.9, 5.3], "RPBE": [2.6, 4.4, 5.6], "range": [2.1, 1.7, 1.4], "range_without_RPBE": [2.0, 1.6, 1.4]}}}, "in_rev-vdW-DF2": {"apart": {"CCHCHCHC*": "C to 3 Ni (×2)", "O*": "O to 3 Ni", "CCHCCHC*": "C to 3 Ni (×3); C to 1 Ni (×2)", "OH*": "O to 3 Ni"}, "along_the_path": {"before": {"eV_against_the_top_on_the_structures_mesh": -0.71, "parting_C4–H5_Å": 1.1, "forming_H5–O9_Å": 2.03, "bonded": "C to 3 Ni (×2); C to 1 Ni (×2); O to 3 Ni"}, "top": {"eV_against_the_top_on_the_structures_mesh": 0.0, "parting_C4–H5_Å": 1.44, "forming_H5–O9_Å": 1.27, "bonded": "C to 3 Ni (×2); C to 1 Ni (×3); H to 1 Ni; O to 3 Ni"}, "after": {"eV_against_the_top_on_the_structures_mesh": -1.0, "parting_C4–H5_Å": 4.06, "forming_H5–O9_Å": 0.97, "bonded": "C to 3 Ni (×3); C to 1 Ni (×2); O to 3 Ni"}}, "at_the_top": {"bonds_to_the_slab_Å": {"C1–Ni(s)": [1.83, 1.85, 1.91], "C2–Ni(s)": [2.09], "C4–Ni(s)": [2.05], "H5–Ni(s)": [1.79], "C6–Ni(s)": [2.09], "C8–Ni(s)": [1.84, 1.86, 1.91], "O9–Ni(s)": [1.88, 1.88, 2.13]}, "own_bonds_Å": {"C1–C2": 1.42, "C2–H3": 1.1, "C2–C4": 1.45, "C4–C6": 1.45, "C6–H7": 1.1, "C6–C8": 1.42}, "bader_charge_e": -1.69, "bader_charges_e": {"C1": -0.43, "C2": -0.07, "H3": 0.06, "C4": -0.29, "H5": 0.4, "C6": -0.07, "H7": 0.06, "C8": -0.43, "O9": -0.93}, "work_function_eV": {"clean": 5.33, "with_it": 4.91}, "d_band_centre_of_the_bonded_atoms_when_clean_eV": -1.46, "moment_of_the_cell_μB": {"clean": 41.45, "with_it": 38.94}, "largest_move_of_a_slab_atom_Å": 0.19, "wavenumbers_cm-1": "1544i 174 243 295 307 343 344 412 429 449 493 510 514 586 597 797 828 1037 1065 1116 1141 1187 1281 1296 1323 2999 3000", "structure_Å": "C1 0.00 0.00 1.24; C2 -0.87 0.79 2.05; H3 -1.49 0.34 2.84; C4 -0.99 2.20 1.71; H5 0.26 2.92 1.71; C6 -2.14 3.00 2.05; H7 -2.84 2.69 2.84; C8 -2.40 4.15 1.25; O9 1.32 3.53 1.37; Ni(s) -0.01 -1.53 0.19; Ni(s) -1.35 0.58 0.03; Ni(s) 1.25 0.57 0.03; Ni(s) -0.06 2.74 -0.04; Ni(s) -2.58 2.69 0.03; Ni(s) -3.73 4.91 0.19; Ni(s) -1.28 4.95 0.03; Ni(s) 2.45 2.73 0.11; Ni(s) 1.19 4.92 0.10"}}, "run_times": ["a search for a fragment's poses with the learned potential PET-MAD (72 atoms): 498 s on 16 vCPUs (Intel Xeon).", "a search for a step's saddles with the learned potential PET-MAD (73 atoms): 1,125 s on 16 vCPUs (AMD EPYC).", "rev-vdW-DF2 search for a saddle and its ends in our DFT code, with the learned potential PET-MAD choosing the steps (73 atoms): 900 s on 16 vCPUs (AMD EPYC).", "rev-vdW-DF2 relaxation of a slab in our DFT code (64 atoms): 78 s on 16 vCPUs (AMD EPYC).", "rev-vdW-DF2 single point on a slab in our DFT code, with a search for lower electronic states, 3 runs (64 to 73 atoms): 145 to 488 s each on 16 vCPUs (AMD EPYC, Intel Xeon).", "r²SCAN+rVV10 single point on a slab in our DFT code, with a search for lower electronic states, 2 runs (64 to 73 atoms): 500 to 550 s each on 16 vCPUs (AMD EPYC, Intel Xeon).", "optB88-vdW single point on a slab in our DFT code, with a search for lower electronic states, 2 runs (64 to 73 atoms): 147 to 158 s each on 16 vCPUs (AMD EPYC).", "RPBE single point on a slab in our DFT code, with a search for lower electronic states, 2 runs (64 to 73 atoms): 316 to 378 s each on 16 vCPUs (Intel Xeon).", "searches for saddles and their ends with a learned potential, and not DFT (73 atoms): 14 s on one shared H100.", "rev-vdW-DF2 force constants of an adsorbate by finite differences in our DFT code, 2 runs (73 atoms): 547 to 684 s each on 16 vCPUs (AMD EPYC, Intel Xeon)."]}